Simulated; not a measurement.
{"formula": "La4RuCd", "space_group": "F-43m", "property": "Mössbauer parameters", "of": {"nucleus": "99Ru"}, "method": {"name": "r²SCAN", "program": "dft", "known_error": "In our tests its isomer shifts missed 11 measured ones by 0.06 mm/s on average, of a range of 1.9."}, "notes": ["The parameters are for atoms at rest. Velocities are for the γ ray of 89.4 keV. The coupling is eQVzz, for the excited level's tabulated quadrupole moment Q of +231 mb (Stone, IAEA, INDC(NDS)-0833, 2021).", "The isomer shift is against Ru metal, from the density at the nucleus by a straight line that is fitted to the measured shifts of 11 sites. Four of those are complex ions, which we calculated in salts of our own choice. We haven't compared this nucleus's calculated couplings with measured ones."], "values": {"sites": {"Ru": {"isomer_shift_mm_per_s": 0.18, "quadrupole_coupling_mm_per_s": 0.5, "Vzz_1e21_V_per_m2": 6.48, "asymmetry": 0, "Vzz_axis": "along ⟨111⟩"}}}, "structure": {"cell": {"a": 14.21}, "sites": [["La", "16e", 0.0961, 0.0961, 0.0961], ["La", "24f", 0.3088, 0, 0], ["La", "24g", 0.5613, 0.25, 0.25], ["Ru", "16e", 0.886, 0.886, 0.886], ["Cd", "16e", 0.3276, 0.3276, 0.3276]], "relaxed_in": "r²SCAN", "starting_structure": "a calculated one from the Materials Project"}, "ground_state": {"method": "r²SCAN", "program": "dft", "energy_above_hull_meV_per_atom": 0, "magnetic_order": "none"}, "notes_on_the_results": {"notes": ["By Löwdin's projections, Ru's d orbitals hold 7.49 electrons, and dxy + dx²−y² − (dxz + dyz)/2 − dz² is −0.06, with z along the axis of Vzz. These counts move charge from anions to cations, so they compare only between sites with like neighbours, and to about 0.03 electron. A positive imbalance makes Vzz more positive, but uneven p orbitals, which aren't counted, often outweigh it."]}, "run_times": {"this_property": ["r²SCAN single point with electric field gradients (24 atoms, 7×7×7 k-mesh): 28 s on 16 vCPUs (AMD EPYC).", "r²SCAN single point with electric field gradients (24 atoms, 5×5×5 k-mesh): 46 s on 4 vCPUs (AMD EPYC).", "r²SCAN single point (24 atoms, 5×5×5 k-mesh): 89 s on 4 vCPUs (AMD EPYC).", "Together these used 16 vCPU-minutes."]}}